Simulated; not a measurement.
{"series": "A free film of a compound in the phase polar orthorhombic (Pca2₁) with (110) faces, 8 layers of cations thick, at its crystal's own lattice, with 1 × (O replaced by NH) on each face of the cell", "what_changes": "the compound", "about": "These values are gathered from the members' own records, and the series may have further members that aren't given here. A pair of members is compared in the methods that have both. The methods disagree on it if two put it in opposite orders, each by more than any stated margin, and it's otherwise too close to tell if one is within that margin. Signs are counted likewise. A percentage is null where the mean size is within the margin. Agreement between methods doesn't show that they're right.", "quantities": [{"quantity": "the mean surface energy of its two faces, against free NH3 and H2O at 0 K, in J/m²", "methods_and_checks": ["Single points, in VASP unless another code is named, on r²SCAN+rVV10 structures that the learned potential PET-MAD searched, at 0 K with static nuclei. One-shot HSE06 is HSE06's energy and levels on r²SCAN+rVV10's orbitals, without self-consistency. It hasn't been checked against measurements. A search with twice the effort, from another seed, found a lower form, by over 0.02 J/m², in 3 of 34 films with an ending or moved ions that keep their phase. The largest gain was 0.09 J/m², or 8% of their mean surface energy. The records give the forms so found, but a film with no such start may have missed as much."], "members": [{"member": "HfO2", "r²SCAN+rVV10": 2.563, "r²SCAN": 2.326, "PBEsol": 2.134, "LDA": 2.318, "one-shot HSE06": 2.135, "HSE06": 2.127}, {"member": "ZrO2", "r²SCAN+rVV10": 2.388, "r²SCAN": 2.172, "PBEsol": 1.996, "LDA": 2.183, "one-shot HSE06": 2.011, "HSE06": 2.01}, {"member": "Hf0.5Zr0.5O2", "r²SCAN+rVV10": 2.465, "r²SCAN": 2.24, "PBEsol": 2.058, "LDA": 2.243, "one-shot HSE06": 2.07, "HSE06": 2.067}], "agreement": {"margin": 0.02, "all methods": {"on_each_member's_sign": {"agree": 3, "disagree": 0}, "on_each_pair's_order": {"agree": 3, "disagree": 0}}, "r²SCAN against r²SCAN+rVV10": {"on_each_member's_sign": {"agree": 3, "disagree": 0}, "on_each_pair's_order": {"agree": 3, "disagree": 0}, "mean_difference": -0.226, "mean_absolute_difference_as_percent_of_the_mean_size": 9.1, "mean_absolute_difference_in_changes_between_members_as_percent_of_their_mean_size": 12.0}, "PBEsol against r²SCAN+rVV10": {"on_each_member's_sign": {"agree": 3, "disagree": 0}, "on_each_pair's_order": {"agree": 3, "disagree": 0}, "mean_difference": -0.409, "mean_absolute_difference_as_percent_of_the_mean_size": 16.6, "mean_absolute_difference_in_changes_between_members_as_percent_of_their_mean_size": 21.1}, "LDA against r²SCAN+rVV10": {"on_each_member's_sign": {"agree": 3, "disagree": 0}, "on_each_pair's_order": {"agree": 3, "disagree": 0}, "mean_difference": -0.224, "mean_absolute_difference_as_percent_of_the_mean_size": 9.1, "mean_absolute_difference_in_changes_between_members_as_percent_of_their_mean_size": 22.9}, "one-shot HSE06 against r²SCAN+rVV10": {"on_each_member's_sign": {"agree": 3, "disagree": 0}, "on_each_pair's_order": {"agree": 3, "disagree": 0}, "mean_difference": -0.4, "mean_absolute_difference_as_percent_of_the_mean_size": 16.2, "mean_absolute_difference_in_changes_between_members_as_percent_of_their_mean_size": 29.1}, "HSE06 against r²SCAN+rVV10": {"on_each_member's_sign": {"agree": 3, "disagree": 0}, "on_each_pair's_order": {"agree": 3, "disagree": 0}, "mean_difference": -0.404, "mean_absolute_difference_as_percent_of_the_mean_size": 16.3, "mean_absolute_difference_in_changes_between_members_as_percent_of_their_mean_size": 33.1}}}, {"quantity": "the film's energy over the compound's usual crystal, against free NH3 and H2O at 0 K, in meV per cation", "methods_and_checks": ["Single points, in VASP unless another code is named, on r²SCAN+rVV10 structures that the learned potential PET-MAD searched, at 0 K with static nuclei. One-shot HSE06 is HSE06's energy and levels on r²SCAN+rVV10's orbitals, without self-consistency. It hasn't been checked against measurements. A search with twice the effort, from another seed, found a lower form, by over 0.02 J/m², in 3 of 34 films with an ending or moved ions that keep their phase. The largest gain was 0.09 J/m², or 8% of their mean surface energy. The records give the forms so found, but a film with no such start may have missed as much."], "members": [{"member": "HfO2", "r²SCAN+rVV10": 774.2, "r²SCAN": 723.9, "PBEsol": 667.4, "LDA": 708.4, "one-shot HSE06": 679.5, "HSE06": 677.9}, {"member": "ZrO2", "r²SCAN+rVV10": 727.2, "r²SCAN": 679.6, "PBEsol": 631.0, "LDA": 673.0, "one-shot HSE06": 645.6, "HSE06": 645.6}, {"member": "Hf0.5Zr0.5O2", "r²SCAN+rVV10": 747.4, "r²SCAN": 698.6, "PBEsol": 646.8, "LDA": 688.1, "one-shot HSE06": 661.1, "HSE06": 660.8}], "agreement": {"margin": 3.0, "all methods": {"on_each_member's_sign": {"agree": 3, "disagree": 0}, "on_each_pair's_order": {"agree": 3, "disagree": 0}}, "r²SCAN against r²SCAN+rVV10": {"on_each_member's_sign": {"agree": 3, "disagree": 0}, "on_each_pair's_order": {"agree": 3, "disagree": 0}, "mean_difference": -48.9, "mean_absolute_difference_as_percent_of_the_mean_size": 6.5, "mean_absolute_difference_in_changes_between_members_as_percent_of_their_mean_size": 5.7}, "PBEsol against r²SCAN+rVV10": {"on_each_member's_sign": {"agree": 3, "disagree": 0}, "on_each_pair's_order": {"agree": 3, "disagree": 0}, "mean_difference": -101.0, "mean_absolute_difference_as_percent_of_the_mean_size": 13.5, "mean_absolute_difference_in_changes_between_members_as_percent_of_their_mean_size": 22.6}, "LDA against r²SCAN+rVV10": {"on_each_member's_sign": {"agree": 3, "disagree": 0}, "on_each_pair's_order": {"agree": 3, "disagree": 0}, "mean_difference": -59.8, "mean_absolute_difference_as_percent_of_the_mean_size": 8.0, "mean_absolute_difference_in_changes_between_members_as_percent_of_their_mean_size": 24.7}, "one-shot HSE06 against r²SCAN+rVV10": {"on_each_member's_sign": {"agree": 3, "disagree": 0}, "on_each_pair's_order": {"agree": 3, "disagree": 0}, "mean_difference": -87.5, "mean_absolute_difference_as_percent_of_the_mean_size": 11.7, "mean_absolute_difference_in_changes_between_members_as_percent_of_their_mean_size": 27.9}, "HSE06 against r²SCAN+rVV10": {"on_each_member's_sign": {"agree": 3, "disagree": 0}, "on_each_pair's_order": {"agree": 3, "disagree": 0}, "mean_difference": -88.2, "mean_absolute_difference_as_percent_of_the_mean_size": 11.8, "mean_absolute_difference_in_changes_between_members_as_percent_of_their_mean_size": 31.3}}}, {"quantity": "the film's gap, in eV", "methods_and_checks": ["Single points, in VASP unless another code is named, on r²SCAN+rVV10 structures that the learned potential PET-MAD searched, at 0 K with static nuclei. One-shot HSE06 is HSE06's energy and levels on r²SCAN+rVV10's orbitals, without self-consistency. The crystals' ionisation energies in HSE06, one-shot or self-consistent, against 9 from photoemission on oxides and GaN: 7% off on average (our mark is 10%), and 3 are too large in size; the changes between them are 71% off (mark 50%), and 24 of 27 go the right way. This missed our marks. A search with twice the effort, from another seed, found a lower form, by over 0.02 J/m², in 3 of 34 films with an ending or moved ions that keep their phase. The largest gain was 0.09 J/m², or 8% of their mean surface energy. The records give the forms so found, but a film with no such start may have missed as much. With hydrogen on the faces, the levels depend on which of several nearly tied arrangements is lowest. In 33 of our first 94 watered films with several forms, those within 0.1 eV of each other differed by over 0.5 eV in the vacuum's step, and by up to 1.9 eV, or 30% of an ionisation energy. One-shot gaps are wider than self-consistent ones by 10% in TiO2, 32% in CeO2, and within 5% of them in our other compounds that had both."], "members": [{"member": "HfO2", "r²SCAN+rVV10": 4.06, "one-shot HSE06": 4.86, "HSE06": 4.78}, {"member": "ZrO2", "r²SCAN+rVV10": 3.79, "one-shot HSE06": 4.83, "HSE06": 4.76}, {"member": "Hf0.5Zr0.5O2", "r²SCAN+rVV10": 3.85, "one-shot HSE06": 4.9, "HSE06": 4.78}], "agreement": {"margin": 0.05, "all methods": {"on_each_member's_sign": {"agree": 3, "disagree": 0}, "on_each_pair's_order": {"agree": 0, "disagree": 0, "too_close_to_tell": 3}}, "one-shot HSE06 against r²SCAN+rVV10": {"on_each_member's_sign": {"agree": 3, "disagree": 0}, "on_each_pair's_order": {"agree": 1, "disagree": 0, "too_close_to_tell": 2}, "mean_difference": 0.963, "mean_absolute_difference_as_percent_of_the_mean_size": 24.7, "mean_absolute_difference_in_changes_between_members_as_percent_of_their_mean_size": 92.6}, "HSE06 against r²SCAN+rVV10": {"on_each_member's_sign": {"agree": 3, "disagree": 0}, "on_each_pair's_order": {"agree": 0, "disagree": 0, "too_close_to_tell": 3}, "mean_difference": 0.873, "mean_absolute_difference_as_percent_of_the_mean_size": 22.4, "mean_absolute_difference_in_changes_between_members_as_percent_of_their_mean_size": 92.6}}}, {"quantity": "the crystal's ionisation energy through the film's faces, as their mean, in eV", "methods_and_checks": ["Single points, in VASP unless another code is named, on r²SCAN+rVV10 structures that the learned potential PET-MAD searched, at 0 K with static nuclei. One-shot HSE06 is HSE06's energy and levels on r²SCAN+rVV10's orbitals, without self-consistency. The crystals' ionisation energies in HSE06, one-shot or self-consistent, against 9 from photoemission on oxides and GaN: 7% off on average (our mark is 10%), and 3 are too large in size; the changes between them are 71% off (mark 50%), and 24 of 27 go the right way. This missed our marks. A search with twice the effort, from another seed, found a lower form, by over 0.02 J/m², in 3 of 34 films with an ending or moved ions that keep their phase. The largest gain was 0.09 J/m², or 8% of their mean surface energy. The records give the forms so found, but a film with no such start may have missed as much. With hydrogen on the faces, the levels depend on which of several nearly tied arrangements is lowest. In 33 of our first 94 watered films with several forms, those within 0.1 eV of each other differed by over 0.5 eV in the vacuum's step, and by up to 1.9 eV, or 30% of an ionisation energy. One-shot gaps are wider than self-consistent ones by 10% in TiO2, 32% in CeO2, and within 5% of them in our other compounds that had both."], "members": [{"member": "HfO2", "r²SCAN+rVV10": 6.15, "one-shot HSE06": 6.9, "HSE06": 6.81}, {"member": "ZrO2", "r²SCAN+rVV10": 6.02, "one-shot HSE06": 6.77, "HSE06": 6.69}, {"member": "Hf0.5Zr0.5O2", "r²SCAN+rVV10": 6.04, "one-shot HSE06": 6.8, "HSE06": 6.71}], "agreement": {"margin": 0.05, "all methods": {"on_each_member's_sign": {"agree": 3, "disagree": 0}, "on_each_pair's_order": {"agree": 2, "disagree": 0, "too_close_to_tell": 1}}, "one-shot HSE06 against r²SCAN+rVV10": {"on_each_member's_sign": {"agree": 3, "disagree": 0}, "on_each_pair's_order": {"agree": 2, "disagree": 0, "too_close_to_tell": 1}, "mean_difference": 0.753, "mean_absolute_difference_as_percent_of_the_mean_size": 12.4, "mean_absolute_difference_in_changes_between_members_as_percent_of_their_mean_size": 7.7}, "HSE06 against r²SCAN+rVV10": {"on_each_member's_sign": {"agree": 3, "disagree": 0}, "on_each_pair's_order": {"agree": 2, "disagree": 0, "too_close_to_tell": 1}, "mean_difference": 0.667, "mean_absolute_difference_as_percent_of_the_mean_size": 11.0, "mean_absolute_difference_in_changes_between_members_as_percent_of_their_mean_size": 7.7}}}, {"quantity": "the energy of the change from the bare film, against free NH3 and H2O at 0 K, in eV for each (O replaced by NH)", "methods_and_checks": ["Single points, in VASP unless another code is named, on r²SCAN+rVV10 structures that the learned potential PET-MAD searched, at 0 K with static nuclei. One-shot HSE06 is HSE06's energy and levels on r²SCAN+rVV10's orbitals, without self-consistency. It hasn't been checked against measurements. A search with twice the effort, from another seed, found a lower form, by over 0.02 J/m², in 3 of 34 films with an ending or moved ions that keep their phase. The largest gain was 0.09 J/m², or 8% of their mean surface energy. The records give the forms so found, but a film with no such start may have missed as much."], "members": [{"member": "HfO2", "r²SCAN+rVV10": 1.114, "r²SCAN": 1.148, "PBEsol": 1.029, "LDA": 1.014, "one-shot HSE06": 1.054, "HSE06": 1.052}, {"member": "ZrO2", "r²SCAN+rVV10": 1.167, "r²SCAN": 1.201, "PBEsol": 1.089, "LDA": 1.068, "one-shot HSE06": 1.113, "HSE06": 1.115}, {"member": "Hf0.5Zr0.5O2", "r²SCAN+rVV10": 1.155, "r²SCAN": 1.189, "PBEsol": 1.072, "LDA": 1.054, "one-shot HSE06": 1.097, "HSE06": 1.098}], "agreement": {"margin": 0.03, "all methods": {"on_each_member's_sign": {"agree": 3, "disagree": 0}, "on_each_pair's_order": {"agree": 2, "disagree": 0, "too_close_to_tell": 1}}, "r²SCAN against r²SCAN+rVV10": {"on_each_member's_sign": {"agree": 3, "disagree": 0}, "on_each_pair's_order": {"agree": 2, "disagree": 0, "too_close_to_tell": 1}, "mean_difference": 0.034, "mean_absolute_difference_as_percent_of_the_mean_size": 3.0, "mean_absolute_difference_in_changes_between_members_as_percent_of_their_mean_size": 0.0}, "PBEsol against r²SCAN+rVV10": {"on_each_member's_sign": {"agree": 3, "disagree": 0}, "on_each_pair's_order": {"agree": 2, "disagree": 0, "too_close_to_tell": 1}, "mean_difference": -0.082, "mean_absolute_difference_as_percent_of_the_mean_size": 7.2, "mean_absolute_difference_in_changes_between_members_as_percent_of_their_mean_size": 13.2}, "LDA against r²SCAN+rVV10": {"on_each_member's_sign": {"agree": 3, "disagree": 0}, "on_each_pair's_order": {"agree": 2, "disagree": 0, "too_close_to_tell": 1}, "mean_difference": -0.1, "mean_absolute_difference_as_percent_of_the_mean_size": 8.7, "mean_absolute_difference_in_changes_between_members_as_percent_of_their_mean_size": 3.8}, "one-shot HSE06 against r²SCAN+rVV10": {"on_each_member's_sign": {"agree": 3, "disagree": 0}, "on_each_pair's_order": {"agree": 2, "disagree": 0, "too_close_to_tell": 1}, "mean_difference": -0.0573, "mean_absolute_difference_as_percent_of_the_mean_size": 5.0, "mean_absolute_difference_in_changes_between_members_as_percent_of_their_mean_size": 11.3}, "HSE06 against r²SCAN+rVV10": {"on_each_member's_sign": {"agree": 3, "disagree": 0}, "on_each_pair's_order": {"agree": 2, "disagree": 0, "too_close_to_tell": 1}, "mean_difference": -0.057, "mean_absolute_difference_as_percent_of_the_mean_size": 5.0, "mean_absolute_difference_in_changes_between_members_as_percent_of_their_mean_size": 18.9}}}, {"quantity": "the mean surface stress, in N/m", "methods_and_checks": ["Single points, in VASP unless another code is named, on r²SCAN+rVV10 structures that the learned potential PET-MAD searched, at 0 K with static nuclei. One-shot HSE06 is HSE06's energy and levels on r²SCAN+rVV10's orbitals, without self-consistency. It hasn't been checked against measurements. A search with twice the effort, from another seed, found a lower form, by over 0.02 J/m², in 3 of 34 films with an ending or moved ions that keep their phase. The largest gain was 0.09 J/m², or 8% of their mean surface energy. The records give the forms so found, but a film with no such start may have missed as much."], "members": [{"member": "HfO2", "r²SCAN+rVV10": -1.32}, {"member": "ZrO2", "r²SCAN+rVV10": -1.13}, {"member": "Hf0.5Zr0.5O2", "r²SCAN+rVV10": -1.26}]}, {"quantity": "the polar shift in the film's middle, as a percentage of the crystal's", "methods_and_checks": ["Single points, in VASP unless another code is named, on r²SCAN+rVV10 structures that the learned potential PET-MAD searched, at 0 K with static nuclei. One-shot HSE06 is HSE06's energy and levels on r²SCAN+rVV10's orbitals, without self-consistency. It hasn't been checked against measurements. A search with twice the effort, from another seed, found a lower form, by over 0.02 J/m², in 3 of 34 films with an ending or moved ions that keep their phase. The largest gain was 0.09 J/m², or 8% of their mean surface energy. The records give the forms so found, but a film with no such start may have missed as much. With hydrogen on the faces, the levels depend on which of several nearly tied arrangements is lowest. In 33 of our first 94 watered films with several forms, those within 0.1 eV of each other differed by over 0.5 eV in the vacuum's step, and by up to 1.9 eV, or 30% of an ionisation energy."], "members": [{"member": "HfO2", "r²SCAN+rVV10": 98.0}, {"member": "ZrO2", "r²SCAN+rVV10": 98.0}, {"member": "Hf0.5Zr0.5O2", "r²SCAN+rVV10": 99.0}]}]}